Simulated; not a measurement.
{"formula": "BaVF6", "space_group": "P-1", "property": "infrared spectrum", "method": {"name": "r²SCAN+U (U = 1 eV on V), from the harmonic vibrations at Γ and the Born charges, with those charges from Berry phases, and with the electronic permittivity in HSE06", "program": "dft", "known_error": "In our tests of r²SCAN on 200 measured infrared and Raman lines of 41 crystals, half of the frequencies were within 1.6% and nine in ten within 7%, soft ones worst, but no intensity was compared with a measurement; none of those tests was on a magnet."}, "notes": ["In our tests HSE06's electronic permittivity was 5% below the measured one in MnO, and 7 to 25% below PBEsol+U's in four oxides.", "By symmetry, the optical modes are 9Ag, seen in Raman spectra alone; and 12Au, seen in infrared spectra alone.", "Only a few kinds of bond are examined in naming a mode's motion, so it may also stretch others.", "The lines are at their harmonic, transverse frequencies. Stability away from Γ wasn't calculated. Intensities are areas, averaged over directions and for a mole of the formula as it's written. A relative one has the largest as 100, and is null where symmetry forbids the line. Only the main shares of the kinetic energy are given.", "The remaining notes are on the crystal's structure and ground state.", "In our tests on five chlorides and bromides, the gap in r²SCAN with a U was up to 1.5 eV too narrow. We have tested no fluoride, whose gap may be several eV too narrow.", "r²SCAN+U can choose the wrong magnetic order, or give one to a crystal that really has none.", "A U can give moments to a compound with one d electron that really has none, as it does the metal SrVO₃, and VO₂, whose ions really pair.", "With a U, an order of the d orbitals can distort a crystal far more than it really does."], "caution": "Some of these results are doubtful; see the notes after them.", "structure": {"cell": {"a": 4.8, "b": 4.819, "c": 4.965, "alpha": 97.98, "beta": 98.12, "gamma": 98.08}, "sites": [["Ba", "1a", 0, 0, 0], ["V", "1h", 0.5, 0.5, 0.5], ["F", "2i", 0.1991, 0.2696, 0.5763], ["F", "2i", 0.2604, 0.5737, 0.1971], ["F", "2i", 0.4234, 0.8065, 0.7354]], "relaxed_in": "r²SCAN+U (U = 1 eV on V)", "starting_structure": "a calculated one, made by putting other elements into a structure from the Materials Project or the Crystallography Open Database and relaxing it with the learned potential PET-OMat"}, "values": {"infrared_active_lines": 12, "strongest_line_cm-1": 591, "its_intensity_km_per_mol": 824, "total_intensity_km_per_mol": 2971, "highest_polar_longitudinal_frequency_cm-1": 716, "lines": [{"frequency_cm-1": 62, "symmetry": "Ag", "relative_intensity": null, "raman_active": true, "kinetic_energy": "F 100%", "motion": "turns VF₆ groups"}, {"frequency_cm-1": 100, "symmetry": "Au", "relative_intensity": 15, "raman_active": false, "kinetic_energy": "Ba 54%, F 36%"}, {"frequency_cm-1": 103, "symmetry": "Au", "relative_intensity": 16, "raman_active": false, "kinetic_energy": "Ba 53%, F 37%"}, {"frequency_cm-1": 114, "symmetry": "Au", "relative_intensity": 23, "raman_active": false, "kinetic_energy": "Ba 53%, F 41%"}, {"frequency_cm-1": 126, "symmetry": "Ag", "relative_intensity": null, "raman_active": true, "kinetic_energy": "F 100%", "motion": "turns VF₆ groups"}, {"frequency_cm-1": 139, "symmetry": "Ag", "relative_intensity": null, "raman_active": true, "kinetic_energy": "F 100%", "motion": "turns VF₆ groups"}, {"frequency_cm-1": 201, "symmetry": "Au", "relative_intensity": 0, "raman_active": false, "kinetic_energy": "F 97%", "motion": "bends VF₆ groups"}, {"frequency_cm-1": 210, "symmetry": "Ag", "relative_intensity": null, "raman_active": true, "kinetic_energy": "F 100%", "motion": "bends VF₆ groups"}, {"frequency_cm-1": 210, "symmetry": "Au", "relative_intensity": 0, "raman_active": false, "kinetic_energy": "F 98%", "motion": "bends VF₆ groups"}, {"frequency_cm-1": 215, "symmetry": "Au", "relative_intensity": 0, "raman_active": false, "kinetic_energy": "F 97%", "motion": "bends VF₆ groups"}, {"frequency_cm-1": 248, "symmetry": "Ag", "relative_intensity": null, "raman_active": true, "kinetic_energy": "F 100%", "motion": "bends VF₆ groups"}, {"frequency_cm-1": 266, "symmetry": "Au", "relative_intensity": 8, "raman_active": false, "kinetic_energy": "F 69%, V 31%", "motion": "bends VF₆ groups"}, {"frequency_cm-1": 280, "symmetry": "Au", "relative_intensity": 4, "raman_active": false, "kinetic_energy": "F 74%, V 26%", "motion": "bends VF₆ groups"}, {"frequency_cm-1": 285, "symmetry": "Ag", "relative_intensity": null, "raman_active": true, "kinetic_energy": "F 100%", "motion": "bends VF₆ groups"}, {"frequency_cm-1": 331, "symmetry": "Au", "relative_intensity": 7, "raman_active": false, "kinetic_energy": "F 73%, V 27%", "motion": "bends VF₆ groups"}, {"frequency_cm-1": 431, "symmetry": "Ag", "relative_intensity": null, "raman_active": true, "kinetic_energy": "F 100%", "motion": "stretches V–F antisymmetrically"}, {"frequency_cm-1": 483, "symmetry": "Ag", "relative_intensity": null, "raman_active": true, "kinetic_energy": "F 100%", "motion": "stretches V–F antisymmetrically"}, {"frequency_cm-1": 543, "symmetry": "Au", "relative_intensity": 90, "raman_active": false, "kinetic_energy": "F 56%, V 44%", "motion": "stretches V–F antisymmetrically"}, {"frequency_cm-1": 547, "symmetry": "Au", "relative_intensity": 96, "raman_active": false, "kinetic_energy": "F 52%, V 48%", "motion": "stretches V–F antisymmetrically"}, {"frequency_cm-1": 591, "symmetry": "Au", "relative_intensity": 100, "raman_active": false, "kinetic_energy": "F 59%, V 41%", "motion": "stretches V–F antisymmetrically"}, {"frequency_cm-1": 617, "symmetry": "Ag", "relative_intensity": null, "raman_active": true, "kinetic_energy": "F 100%", "motion": "stretches V–F symmetrically"}]}, "ground_state": {"method": "r²SCAN+U", "program": "dft", "energy_above_hull_meV_per_atom": 0, "magnetic_order": "ferromagnetic", "kind_of_order_is_decided_in_this_method": false}, "notes_on_the_results": {"notes": ["The second strongest line, at 547 cm⁻¹, is 96% as strong as the strongest, so a small error could make them change places.", "The Born charges, as means over directions and each element's atoms, are 2.86 for Ba, 4.32 for V and −1.20 for F. A line's dipole needn't follow from the mean Born charges, since their principal values run from −2.15 to −0.61 for F.", "The remaining notes are on the crystal's structure and ground state.", "The crystal's relaxation began in space group R-3 with 8 atoms in the primitive cell, and didn't keep that symmetry.", "The magnetic order is undecided, since the lowest states are too close to rank with confidence.", "The gap depends on the order: in r²SCAN+U and on the same k-points, another state, with opposed spins and no net moment, has a gap that is 0.11 eV wider."]}, "run_times": {"this_property": ["r²SCAN+U finite-difference Γ-point phonons with their ground state (8 atoms, 240 k-points, spin-polarised): 12 min on 16 vCPUs (AMD EPYC).", "r²SCAN+U single point with Berry-phase polarisation, 25 runs (8 atoms, 8×8×8 k-mesh, spin-polarised): 18 to 55 s each on 16 vCPUs, summing to 15 min.", "HSE06 single point (8 atoms, 75 k-points, spin-polarised): 3.1 min on 16 vCPUs (AMD EPYC).", "HSE06 DFPT permittivity and Born charges with their ground state (8 atoms, 75 k-points, further k-points of its own for the field's response, spin-polarised): 5.3 min on 16 vCPUs (AMD EPYC).", "Together these used 9.4 vCPU-hours."]}}